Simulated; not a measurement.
{"series": "Core levels after adsorption of butanal on Ru(0001)", "what_changes": "how the surface is ended", "about": "These values are gathered from the members' own records, and the series may have further members that aren't given here. A pair of members is compared in the methods that have both. The methods disagree on it if two put it in opposite orders, each by more than any stated margin, and it's otherwise too close to tell if one is within that margin. Signs are counted likewise. A percentage is null where the mean size is within the margin. Agreement between methods doesn't show that they're right.", "quantities": [{"quantity": "O 1s binding energy from the Fermi level, in eV", "methods_and_checks": ["Plane-wave PAW DFT in VASP 6.6.1, as the difference of total energies with and without a core hole, corrected on a surface for the hole's periodic images. Each functional takes the same structure, which r²SCAN+rVV10 in our DFT code relaxed, mostly from a learned potential's proposal. Each element's binding energies are tied to one measured line, so the functionals' agreement on their size shows little, and it's their changes between members that test them. The runs have a frozen core, and on our test molecules r²SCAN's 2p shifts of Al, Si, P and S were on average 6 to 7% larger than all-electron PySCF's, by up to 0.6 eV, and some metals' were off by as large a share or more. A small shift whose initial- and final-state parts nearly cancel can be off by a larger one. A member with unlike atoms of an element gives the sort that its note names. Unless the quantity names an element, that atom can be of another element from one member to the next, as the one that binds comes first. Outside metals each face has its own zero, its vacuum level, so a change of binding energy between faces includes that of their potentials, and spectra wouldn't show it as it stands. Members can differ in their site and coverage, and their own records have the known errors."], "members": [{"member": "bare Ru(0001)", "note": "1s of O in butanal, bonded to C, and to 2 Ru of the surface; its sort is unchecked against measurements", "r²SCAN": 530.87, "RPBE": 530.91, "PBEsol": 531.09}, {"member": "Ru(0001), with a quarter layer of O in hcp hollows (2×2)", "note": "1s of O in butanal, bonded to C, and to 2 Ru of the surface; its sort is unchecked against measurements", "r²SCAN": 530.52, "RPBE": 530.63, "PBEsol": 530.83}], "agreement": {"margin": 0.1, "all methods": {"on_each_member's_sign": {"agree": 2, "disagree": 0}, "on_each_pair's_order": {"agree": 1, "disagree": 0}}, "RPBE against r²SCAN": {"on_each_member's_sign": {"agree": 2, "disagree": 0}, "on_each_pair's_order": {"agree": 1, "disagree": 0}, "mean_difference": 0.075, "mean_absolute_difference_as_percent_of_the_mean_size": 0.0, "mean_absolute_difference_in_changes_between_members_as_percent_of_their_mean_size": 20.0}, "PBEsol against r²SCAN": {"on_each_member's_sign": {"agree": 2, "disagree": 0}, "on_each_pair's_order": {"agree": 1, "disagree": 0}, "mean_difference": 0.265, "mean_absolute_difference_as_percent_of_the_mean_size": 0.0, "mean_absolute_difference_in_changes_between_members_as_percent_of_their_mean_size": 25.7}}}, {"quantity": "shift from free butanal's O bonded to C, in eV", "methods_and_checks": ["Plane-wave PAW DFT in VASP 6.6.1, as the difference of total energies with and without a core hole, corrected on a surface for the hole's periodic images. Each functional takes the same structure, which r²SCAN+rVV10 in our DFT code relaxed, mostly from a learned potential's proposal. Each element's binding energies are tied to one measured line, so the functionals' agreement on their size shows little, and it's their changes between members that test them. The runs have a frozen core, and on our test molecules r²SCAN's 2p shifts of Al, Si, P and S were on average 6 to 7% larger than all-electron PySCF's, by up to 0.6 eV, and some metals' were off by as large a share or more. A small shift whose initial- and final-state parts nearly cancel can be off by a larger one. A member with unlike atoms of an element gives the sort that its note names. Unless the quantity names an element, that atom can be of another element from one member to the next, as the one that binds comes first. Outside metals each face has its own zero, its vacuum level, so a change of binding energy between faces includes that of their potentials, and spectra wouldn't show it as it stands. Members can differ in their site and coverage, and their own records have the known errors."], "members": [{"member": "bare Ru(0001)", "note": "1s of O in butanal, bonded to C, and to 2 Ru of the surface; counted from free butanal's O bonded to C; its sort is unchecked against measurements", "r²SCAN": -2.28, "RPBE": -2.37, "PBEsol": -2.02}, {"member": "Ru(0001), with a quarter layer of O in hcp hollows (2×2)", "note": "1s of O in butanal, bonded to C, and to 2 Ru of the surface; counted from free butanal's O bonded to C; its sort is unchecked against measurements", "r²SCAN": -2.47, "RPBE": -2.5, "PBEsol": -2.16}], "agreement": {"margin": 0.1, "all methods": {"on_each_member's_sign": {"agree": 2, "disagree": 0}, "on_each_pair's_order": {"agree": 1, "disagree": 0}}, "RPBE against r²SCAN": {"on_each_member's_sign": {"agree": 2, "disagree": 0}, "on_each_pair's_order": {"agree": 1, "disagree": 0}, "mean_difference": -0.06, "mean_absolute_difference_as_percent_of_the_mean_size": 2.5, "mean_absolute_difference_in_changes_between_members_as_percent_of_their_mean_size": 31.6}, "PBEsol against r²SCAN": {"on_each_member's_sign": {"agree": 2, "disagree": 0}, "on_each_pair's_order": {"agree": 1, "disagree": 0}, "mean_difference": 0.285, "mean_absolute_difference_as_percent_of_the_mean_size": 12.0, "mean_absolute_difference_in_changes_between_members_as_percent_of_their_mean_size": 26.3}}}, {"quantity": "C 1s binding energy from the Fermi level, in eV", "methods_and_checks": ["Plane-wave PAW DFT in VASP 6.6.1, as the difference of total energies with and without a core hole, corrected on a surface for the hole's periodic images. Each functional takes the same structure, which r²SCAN+rVV10 in our DFT code relaxed, mostly from a learned potential's proposal. Each element's binding energies are tied to one measured line, so the functionals' agreement on their size shows little, and it's their changes between members that test them. The runs have a frozen core, and on our test molecules r²SCAN's 2p shifts of Al, Si, P and S were on average 6 to 7% larger than all-electron PySCF's, by up to 0.6 eV, and some metals' were off by as large a share or more. A small shift whose initial- and final-state parts nearly cancel can be off by a larger one. A member with unlike atoms of an element gives the sort that its note names. Unless the quantity names an element, that atom can be of another element from one member to the next, as the one that binds comes first. Outside metals each face has its own zero, its vacuum level, so a change of binding energy between faces includes that of their potentials, and spectra wouldn't show it as it stands. Members can differ in their site and coverage, and their own records have the known errors."], "members": [{"member": "bare Ru(0001)", "note": "1s of C in butanal, bonded to H, O and C, and to 2 Ru of the surface; its sort is unchecked against measurements", "r²SCAN": 285.54, "RPBE": 285.55, "PBEsol": 285.69}, {"member": "Ru(0001), with a quarter layer of O in hcp hollows (2×2)", "note": "1s of C in butanal, bonded to H, O and C, and to Ru of the surface; its sort is unchecked against measurements", "r²SCAN": 284.49, "RPBE": 284.57, "PBEsol": 284.69}], "agreement": {"margin": 0.1, "all methods": {"on_each_member's_sign": {"agree": 2, "disagree": 0}, "on_each_pair's_order": {"agree": 1, "disagree": 0}}, "RPBE against r²SCAN": {"on_each_member's_sign": {"agree": 2, "disagree": 0}, "on_each_pair's_order": {"agree": 1, "disagree": 0}, "mean_difference": 0.045, "mean_absolute_difference_as_percent_of_the_mean_size": 0.0, "mean_absolute_difference_in_changes_between_members_as_percent_of_their_mean_size": 6.7}, "PBEsol against r²SCAN": {"on_each_member's_sign": {"agree": 2, "disagree": 0}, "on_each_pair's_order": {"agree": 1, "disagree": 0}, "mean_difference": 0.175, "mean_absolute_difference_as_percent_of_the_mean_size": 0.1, "mean_absolute_difference_in_changes_between_members_as_percent_of_their_mean_size": 4.8}}}, {"quantity": "shift from free butanal's C bonded to H, O and C, in eV", "methods_and_checks": ["Plane-wave PAW DFT in VASP 6.6.1, as the difference of total energies with and without a core hole, corrected on a surface for the hole's periodic images. Each functional takes the same structure, which r²SCAN+rVV10 in our DFT code relaxed, mostly from a learned potential's proposal. Each element's binding energies are tied to one measured line, so the functionals' agreement on their size shows little, and it's their changes between members that test them. The runs have a frozen core, and on our test molecules r²SCAN's 2p shifts of Al, Si, P and S were on average 6 to 7% larger than all-electron PySCF's, by up to 0.6 eV, and some metals' were off by as large a share or more. A small shift whose initial- and final-state parts nearly cancel can be off by a larger one. A member with unlike atoms of an element gives the sort that its note names. Unless the quantity names an element, that atom can be of another element from one member to the next, as the one that binds comes first. Outside metals each face has its own zero, its vacuum level, so a change of binding energy between faces includes that of their potentials, and spectra wouldn't show it as it stands. Members can differ in their site and coverage, and their own records have the known errors."], "members": [{"member": "bare Ru(0001)", "note": "1s of C in butanal, bonded to H, O and C, and to 2 Ru of the surface; counted from free butanal's C bonded to H, O and C; its sort is unchecked against measurements", "r²SCAN": -3.07, "RPBE": -3.03, "PBEsol": -2.73}, {"member": "Ru(0001), with a quarter layer of O in hcp hollows (2×2)", "note": "1s of C in butanal, bonded to H, O and C, and to Ru of the surface; counted from free butanal's C bonded to H, O and C; its sort is unchecked against measurements", "r²SCAN": -3.95, "RPBE": -3.85, "PBEsol": -3.6}], "agreement": {"margin": 0.1, "all methods": {"on_each_member's_sign": {"agree": 2, "disagree": 0}, "on_each_pair's_order": {"agree": 1, "disagree": 0}}, "RPBE against r²SCAN": {"on_each_member's_sign": {"agree": 2, "disagree": 0}, "on_each_pair's_order": {"agree": 1, "disagree": 0}, "mean_difference": 0.07, "mean_absolute_difference_as_percent_of_the_mean_size": 2.0, "mean_absolute_difference_in_changes_between_members_as_percent_of_their_mean_size": 6.8}, "PBEsol against r²SCAN": {"on_each_member's_sign": {"agree": 2, "disagree": 0}, "on_each_pair's_order": {"agree": 1, "disagree": 0}, "mean_difference": 0.345, "mean_absolute_difference_as_percent_of_the_mean_size": 9.8, "mean_absolute_difference_in_changes_between_members_as_percent_of_their_mean_size": 1.1}}}, {"quantity": "shift from free butanal's C bonded to 2 H and 2 C, in eV", "methods_and_checks": ["Plane-wave PAW DFT in VASP 6.6.1, as the difference of total energies with and without a core hole, corrected on a surface for the hole's periodic images. Each functional takes the same structure, which r²SCAN+rVV10 in our DFT code relaxed, mostly from a learned potential's proposal. Each element's binding energies are tied to one measured line, so the functionals' agreement on their size shows little, and it's their changes between members that test them. The runs have a frozen core, and on our test molecules r²SCAN's 2p shifts of Al, Si, P and S were on average 6 to 7% larger than all-electron PySCF's, by up to 0.6 eV, and some metals' were off by as large a share or more. A small shift whose initial- and final-state parts nearly cancel can be off by a larger one. A member with unlike atoms of an element gives the sort that its note names. Unless the quantity names an element, that atom can be of another element from one member to the next, as the one that binds comes first. Outside metals each face has its own zero, its vacuum level, so a change of binding energy between faces includes that of their potentials, and spectra wouldn't show it as it stands. Members can differ in their site and coverage, and their own records have the known errors."], "members": [{"member": "bare Ru(0001)", "note": "1s of C in butanal, bonded to 2 H and 2 C; counted from free butanal's C bonded to 2 H and 2 C (the one at 291.14 eV in r²SCAN, 1.50 and 1.52 Å from its heavy neighbours); its sort is unchecked against measurements. Of its like atoms that share a line, only the one with the hole gives the shift. They differ in the gas, so a step to another member can include a change of atom.", "r²SCAN": -1.4, "RPBE": -1.49, "PBEsol": -1.33}, {"member": "Ru(0001), with a quarter layer of O in hcp hollows (2×2)", "note": "1s of C in butanal, bonded to 2 H and 2 C; the mean of 1 at -1.70 and 1 at -1.41 in r²SCAN; counted from free butanal's C bonded to 2 H and 2 C (the one at 291.14 eV in r²SCAN, 1.50 and 1.52 Å from its heavy neighbours) and free butanal's C bonded to 2 H and 2 C (the one at 290.87 eV in r²SCAN, 1.52 and 1.52 Å from its heavy neighbours); its sort is unchecked against measurements", "r²SCAN": -1.55, "RPBE": -1.63, "PBEsol": -1.46}], "agreement": {"margin": 0.1, "all methods": {"on_each_member's_sign": {"agree": 2, "disagree": 0}, "on_each_pair's_order": {"agree": 1, "disagree": 0}}, "RPBE against r²SCAN": {"on_each_member's_sign": {"agree": 2, "disagree": 0}, "on_each_pair's_order": {"agree": 1, "disagree": 0}, "mean_difference": -0.085, "mean_absolute_difference_as_percent_of_the_mean_size": 5.8, "mean_absolute_difference_in_changes_between_members_as_percent_of_their_mean_size": 6.7}, "PBEsol against r²SCAN": {"on_each_member's_sign": {"agree": 2, "disagree": 0}, "on_each_pair's_order": {"agree": 1, "disagree": 0}, "mean_difference": 0.08, "mean_absolute_difference_as_percent_of_the_mean_size": 5.4, "mean_absolute_difference_in_changes_between_members_as_percent_of_their_mean_size": 13.3}}}, {"quantity": "shift from free butanal's C bonded to 3 H and C, in eV", "methods_and_checks": ["Plane-wave PAW DFT in VASP 6.6.1, as the difference of total energies with and without a core hole, corrected on a surface for the hole's periodic images. Each functional takes the same structure, which r²SCAN+rVV10 in our DFT code relaxed, mostly from a learned potential's proposal. Each element's binding energies are tied to one measured line, so the functionals' agreement on their size shows little, and it's their changes between members that test them. The runs have a frozen core, and on our test molecules r²SCAN's 2p shifts of Al, Si, P and S were on average 6 to 7% larger than all-electron PySCF's, by up to 0.6 eV, and some metals' were off by as large a share or more. A small shift whose initial- and final-state parts nearly cancel can be off by a larger one. A member with unlike atoms of an element gives the sort that its note names. Unless the quantity names an element, that atom can be of another element from one member to the next, as the one that binds comes first. Outside metals each face has its own zero, its vacuum level, so a change of binding energy between faces includes that of their potentials, and spectra wouldn't show it as it stands. Members can differ in their site and coverage, and their own records have the known errors."], "members": [{"member": "bare Ru(0001)", "note": "1s of C in butanal, bonded to 3 H and C; counted from free butanal's C bonded to 3 H and C; its own record has a doubt; its sort is unchecked against measurements. With a hole in every cell the work function is under 2 eV, so the species probably draws too many electrons.", "r²SCAN": -0.81, "RPBE": -0.9, "PBEsol": -0.82}, {"member": "Ru(0001), with a quarter layer of O in hcp hollows (2×2)", "note": "1s of C in butanal, bonded to 3 H and C; counted from free butanal's C bonded to 3 H and C; its sort is unchecked against measurements", "r²SCAN": -1.05, "RPBE": -1.11, "PBEsol": -1.0}], "agreement": {"margin": 0.1, "all methods": {"on_each_member's_sign": {"agree": 2, "disagree": 0}, "on_each_pair's_order": {"agree": 1, "disagree": 0}}, "RPBE against r²SCAN": {"on_each_member's_sign": {"agree": 2, "disagree": 0}, "on_each_pair's_order": {"agree": 1, "disagree": 0}, "mean_difference": -0.075, "mean_absolute_difference_as_percent_of_the_mean_size": 8.1, "mean_absolute_difference_in_changes_between_members_as_percent_of_their_mean_size": 12.5}, "PBEsol against r²SCAN": {"on_each_member's_sign": {"agree": 2, "disagree": 0}, "on_each_pair's_order": {"agree": 1, "disagree": 0}, "mean_difference": 0.02, "mean_absolute_difference_as_percent_of_the_mean_size": 3.2, "mean_absolute_difference_in_changes_between_members_as_percent_of_their_mean_size": 25.0}}}, {"quantity": "shift from the substrate's own line, of a surface atom that the species has changed, in eV", "methods_and_checks": ["Plane-wave PAW DFT in VASP 6.6.1, as the difference of total energies with and without a core hole, corrected on a surface for the hole's periodic images. Each functional takes the same structure, which r²SCAN+rVV10 in our DFT code relaxed, mostly from a learned potential's proposal. Each element's binding energies are tied to one measured line, so the functionals' agreement on their size shows little, and it's their changes between members that test them. The runs have a frozen core, and on our test molecules r²SCAN's 2p shifts of Al, Si, P and S were on average 6 to 7% larger than all-electron PySCF's, by up to 0.6 eV, and some metals' were off by as large a share or more. A small shift whose initial- and final-state parts nearly cancel can be off by a larger one. A member with unlike atoms of an element gives the sort that its note names. Unless the quantity names an element, that atom can be of another element from one member to the next, as the one that binds comes first. Outside metals each face has its own zero, its vacuum level, so a change of binding energy between faces includes that of their potentials, and spectra wouldn't show it as it stands. Members can differ in their site and coverage, and their own records have the known errors."], "members": [{"member": "bare Ru(0001)", "note": "3d5/2 of surface Ru bonded to 9 Ru, and to O of the species; its sort is unchecked against measurements", "r²SCAN": -0.16, "RPBE": -0.16, "PBEsol": -0.14}, {"member": "Ru(0001), with a quarter layer of O in hcp hollows (2×2)", "note": "3d5/2 of surface Ru bonded to O and 9 Ru, and to O of the species; its sort is unchecked against measurements", "r²SCAN": 0.25, "RPBE": 0.23, "PBEsol": 0.24}], "agreement": {"margin": 0.1, "all methods": {"on_each_member's_sign": {"agree": 2, "disagree": 0}, "on_each_pair's_order": {"agree": 1, "disagree": 0}}, "RPBE against r²SCAN": {"on_each_member's_sign": {"agree": 2, "disagree": 0}, "on_each_pair's_order": {"agree": 1, "disagree": 0}, "mean_difference": -0.01, "mean_absolute_difference_as_percent_of_the_mean_size": 4.9, "mean_absolute_difference_in_changes_between_members_as_percent_of_their_mean_size": 4.9}, "PBEsol against r²SCAN": {"on_each_member's_sign": {"agree": 2, "disagree": 0}, "on_each_pair's_order": {"agree": 1, "disagree": 0}, "mean_difference": 0.005, "mean_absolute_difference_as_percent_of_the_mean_size": 7.3, "mean_absolute_difference_in_changes_between_members_as_percent_of_their_mean_size": 7.3}}}]}